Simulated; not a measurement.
{"formula": "Ag6SiO4(SO4)", "space_group": "I4_1/amd", "property": "core-level shift in X-ray photoemission", "of": {"line": "O 1s", "reference": "IrO₂, in space group 136"}, "method": {"name": "r²SCAN without spin–orbit coupling, with a core electron taken out of one atom in a supercell of 128 atoms, and the valence electrons relaxed (ΔSCF). Our own script subtracts the reference crystal's result", "program": "VASP 6.6.1", "known_error": "In our tests on 16 lines of oxides with a gap, 11 shifts were 0.4 to 1.5 eV above the measured ones, by 1.1 on average, and the others, which were Ti's and those of the narrow-gap Bi₂O₂Se, were up to 0.8 below them."}, "notes": ["Counted from the valence band's top, as the known error's measurements of such crystals are too, a shift tells as much of that top as of the atom's charge. Counted from the Fermi level, as most spectra are, the line would lie higher by up to that top's real distance from the conduction band. The top is r²SCAN's, whose error differs between kinds of state, so a small shift between two crystals with unlike tops may be the functional's.", "The sites of O are numbered as the structure lists them, and a value without a site is the mean over its atoms.", "A positive shift is a higher binding energy than the reference's. The initial-state part is from the level's depth in the ground state, and the screening part is positive where the hole is screened less well than in the reference. Satellites, vibrations and surfaces are left out.", "The level's depth is from the crystal's own cell, and the screening part from two runs of the supercell with the same settings, with the hole and without. There the hole's atom is a species of its own, and the others may have softer PAW files.", "The reference was calculated at its measured structure.", "The remaining notes are on the crystal's structure and ground state.", "r²SCAN puts Cu's and Ag's filled d levels too high, so such a compound's gap is typically 0.8 to 1.5 eV too narrow, and can close."], "caution": "Some of these results are doubtful; see the notes after them.", "structure": {"origin_choice": 2, "cell": {"a": 6.934, "c": 18.055}, "sites": [["Ag", "8e", 0, 0.25, 0.1095], ["Ag", "16f", 0.2067, 0, 0], ["Si", "4a", 0, 0.75, 0.125], ["S", "4b", 0, 0.25, 0.375], ["O", "16h", 0, 0.0543, 0.8237], ["O", "16h", 0, 0.0749, 0.4224]], "relaxed_in": "r²SCAN", "starting_structure": "a measured one from the Crystallography Open Database"}, "values": {"binding_energy_from_the_valence_band_top_eV": 530.06, "binding_energy_shift_eV": 0.06, "initial_state_part_eV": -1.3, "screening_part_eV": 1.36, "binding_energy_from_the_valence_band_top_by_site_eV": {"O1": 529.51, "O2": 530.6}, "binding_energy_shift_by_site_eV": {"O1": -0.49, "O2": 0.6}, "initial_state_part_by_site_eV": {"O1": -1.46, "O2": -1.14}, "screening_part_by_site_eV": {"O1": 0.97, "O2": 1.74}, "counted_from": "the valence band's top", "reference_counted_from": "the Fermi level"}, "ground_state": {"method": "r²SCAN", "program": "our DFT code", "energy_above_hull_meV_per_atom": 0, "magnetic_order": "none"}, "notes_on_the_results": {"notes": ["The permittivity couldn't be calculated, so the supercell is left charged, with no correction for that. The energies may be too low by 0.1 to 0.3 eV."]}, "run_times": {"this_property": ["VASP, r²SCAN ground state with its core levels, 2 runs: 61 s (6 atoms, 1,408 k-points) and 7.2 min (32 atoms, 200 k-points) on 16 vCPUs.", "VASP, r²SCAN ΔSCF core-level binding energy from a ground state and a core-hole run, 3 runs: from 15 min (48 atoms, 75 k-points) to 27 min (128 atoms, 8 k-points) on 16 vCPUs, summing to 68 min.", "Together these used 20 vCPU-hours.", "Its runs, timed or not, include those on its reference."]}}